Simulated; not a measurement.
{"formula": "LiNbO2", "space_group": "R3m", "property": "dielectric response", "method": {"name": "r²SCAN perturbation theory, at 0 K", "program": "dft", "known_error": "In our tests against measurements, in r²SCAN, electronic permittivities over 5, in transition metals' compounds, were typically 16% too high (12 crystals), and static ones under 20 in those compounds were 13% off (10, mostly measured at room temperature)."}, "notes": ["The indices and the reflectance, at normal incidence, hold well below the gap and above the vibrations, and the polarisability is by Clausius and Mossotti's relation. A single permittivity is a mean over directions, and the single index and the reflectance follow from the mean electronic permittivity. The principal indices are listed lowest first, and the birefringence is their spread.", "Tensors have x along a and y in the plane of a and b, and a Born tensor is that of the atom at its site's listed position, with a row for each direction of the field. An element's sites are numbered in the structure's order.", "The listed frequencies are harmonic, at Γ and transverse, with each degenerate set given once. Stability away from Γ wasn't calculated.", "The static permittivity is for a cell that keeps its shape, so it leaves out any part from a piezoelectric strain.", "The remaining notes are on the crystal's structure and ground state.", "The gap in r²SCAN is typically 20 to 30% too narrow, by our tests."], "caution": "Some of these results are doubtful; see the notes after them.", "structure": {"cell": {"a": 2.896, "c": 15.904}, "sites": [["Li", "3a", 0, 0, 0], ["Nb", "3a", 0, 0, 0.1717], ["O", "3a", 0, 0, 0.4216], ["O", "3a", 0, 0, 0.5889]], "relaxed_in": "r²SCAN", "starting_structure": "a calculated one from the Alexandria database"}, "values": {"static_permittivity": 14.8, "electronic_permittivity": 8.16, "ionic_permittivity": 6.67, "refractive_index": 2.86, "principal_refractive_indices": [1.914, 3.226, 3.226], "birefringence": 1.312, "reflectance_below_the_gap": 0.232, "electronic_polarisability_Å3_per_formula_unit": 6.48, "static_permittivity_tensor": [[18.1, 0, 0], [0, 18.1, 0], [0, 0, 8.31]], "electronic_permittivity_tensor": [[10.4, 0, 0], [0, 10.4, 0], [0, 0, 3.66]], "born_charges_e": [{"site": "Li", "mean": 1.28, "tensor": [[1.06, 0, 0], [0, 1.06, 0], [0, 0, 1.73]]}, {"site": "Nb", "mean": 2.27, "tensor": [[2.66, 0, 0], [0, 2.66, 0], [0, 0, 1.48]]}, {"site": "O1", "mean": -1.74, "tensor": [[-1.82, 0, 0], [0, -1.82, 0], [0, 0, -1.58]]}, {"site": "O2", "mean": -1.81, "tensor": [[-1.9, 0, 0], [0, -1.9, 0], [0, 0, -1.62]]}], "infrared_active_frequencies_cm-1": [190, 419, 444, 448, 635, 637], "permittivity_that_each_adds": [2.78, 0.0, 1.43, 2.34, 0.08, 0.04], "other_optical_frequencies_cm-1": [], "highest_polar_longitudinal_frequency_cm-1": 729}, "ground_state": {"method": "r²SCAN", "program": "dft", "energy_above_hull_meV_per_atom": 26, "magnetic_order": "none"}, "notes_on_the_results": {"notes": ["The k-mesh may be coarse for the vibrations. It wasn't refined further, since a small error in their forces would change the static permittivity by under 4%.", "Of the 6.67 that the ions add to the mean permittivity, 2.78 comes from the vibration at 190 cm⁻¹ (kinetic energy 93% Li), 2.34 from that at 448 cm⁻¹ (76% O and 23% Nb) and 1.43 from that at 444 cm⁻¹ (86% Li and 14% O). The polar vibrations' mean frequency, weighted by what each adds and taken over inverse squares, is 263 cm⁻¹.", "The lowest optical vibration's kinetic energy is 93% Li, and the highest one's 80% O and 15% Nb.", "The remaining notes are on the crystal's structure and ground state.", "The crystal lies 26 meV per atom above another structure of this formula, a measured one (COD 1008671) in space group P6_3/mmc."]}, "run_times": {"this_property": ["r²SCAN DFPT Γ-point phonons, permittivity and Born charges with their ground state (4 atoms, 400 k-points, further k-points of its own for the field's response): 21 s on 4 vCPUs (AMD EPYC)."]}}